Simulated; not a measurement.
{"material": "amorphous SiO₂/largely crystalline HfO₂ with an oxide layer of Be, at 10.9×10¹⁴ cations/cm²", "family": "thinner and thicker dipole layers between amorphous silica and largely crystalline hafnia", "design": {"dopant": "Be", "codopant": null, "share": 50, "cations": 12}, "added_cations_1e14_per_cm2": {"Be": 10.88}, "method": "Learned potentials made this structure. NEP89 quenched the two films, and PET-MAD relaxed them, and then, with every mass set to 25 u, melted the middle of the stack at 5000 K, held it at 3200 K for 4.5 ps, cooled it to 1400 K in 9 ps and then to 100 K, and relaxed it. r²SCAN at 500 eV (PAW, Γ point, dipole correction) then relaxed it for up to 12 steps, towards 0.12 eV/Å. Atoms tagged 0 stayed where the potentials put them, and those tagged 2 moved as one body. The undoped stacks' and crystalline oxides' values were calculated beforehand in the DFT code, with the same PAW files. A threshold shift is the vacuum step of a blank, which is the same stack with a layer of HfO₂, less this stack's. The blank's layer has as many cations as this one. What HSE06 adds to the blank is taken from a blank with eight. No cell was tested for whether bonds still join the silica to the hafnia.", "check_against_measurements": "At this dose the method failed its check. With La, Al and Y, mean shifts from the blank were 0.37 V off, where predicting no shift gives 0.29, though the three came out in the measured order. From the stack with no layer, which wasn't the check's zero, they were 0.20 V off. The measured values were interpolated or scaled from other doses, and the other elements and quantities are unchecked at this one. No measured shift was compared for Be.", "limits": "There is no silicon channel, gate metal or fixed charge, and the layer was put at the interface by hand. The potentials have no explicit long-range electrostatics. PET-MAD's energies favour large dipoles more than r²SCAN's do, so it probably exaggerates differences between layers. The slab's free faces can set its gap. The melt's height is fixed by an assumed volume for each oxide, which the added thickness mostly repeats.", "note": "This is one small glass. Its step scatters from glass to glass by 0.6 to 1.2 V, depending on the layer, so only the mean of many is a prediction. A state's shares are as the DFT code divides it among the atoms, and another division would give other shares.", "zero_of_the_shifts": "The blank only adds HfO₂ to HfO₂, which should shift nothing, yet its vacuum step lies 0.41 ± 0.05 V from that of the stack with no layer, for an unknown cause. So the zero of these shifts is unsure by about that much, and those from the blank were mostly more negative than the measured ones. This layer's mean shift is negative from the blank and positive from the stack with no layer, so the calculation doesn't show which way it moves a threshold.", "threshold_shift_of_all_cells_V": {"mean": -0.054, "standard_error": 0.084, "cells": 128, "mean_from_the_stack_with_no_layer": 0.356}, "r2SCAN": {"vacuum_step_hafnia_less_silica_eV": -1.257, "slab_gap_eV": 4.07, "highest_filled_state_shares": {"O": 0.95, "Si": 0.02, "Hf": 0.01, "Be": 0.02}, "lowest_empty_state_shares": {"O": 0.41, "Si": 0.0, "Hf": 0.58, "Be": 0.01}, "threshold_shift_V": -0.029, "largest_force_left_eV_per_angstrom": 0.874, "dopants": {"Be": {"effective_coordination_number": 3.17, "oxygen_bond_angstrom": 1.577, "share_of_its_oxygens_on_Si": 0.35, "share_of_its_oxygens_on_Hf": 0.77}}, "Si_O_Si_bridges": 41, "oxygens_on_one_Si": 15, "O_O_bonds": 0}, "structure_from_the_learned_potentials": {"cell_angstrom": [10.5, 10.5, 28.0], "elements": "O O Si Si Si Si O Si O O O Si O O O O O O O O Si Si Si Si O O O O O O O Si O O O O O O Si O Si O O O Si Si Si Si O O Si Si Si O O O Si O O O O O O Si Si Si O O O O O O Hf O O O Hf O Hf O O Hf Hf O Hf O O O O Hf O Hf Hf O O O O O O O O O O O O O O O O Hf O O Hf Hf O Hf O O O O Hf Hf Hf O Hf Hf Hf Hf O O O O O O Hf O O O O Hf Hf O O Hf O O O O Be O O Be Be Be Be Be O Be O Be Be O Be Be O O O Be", "tags": "010000111110011101010010010000100010011011011011111011111011000100110000112111222221222122211122112221212111111212222112121212211211222112112121111111111111111111111111", "positions_angstrom": [[1.488, 1.186, 6.814], [3.385, 1.034, 10.088], [5.208, 3.607, 6.158], [2.001, 6.512, 8.379], [0.108, 1.765, 7.509], [2.524, 10.424, 6.588], [9.121, 3.231, 10.98], [8.667, 10.497, 11.804], [3.887, 3.137, 11.398], [4.267, 2.082, 14.315], [0.412, 10.174, 13.712], [10.142, 4.735, 7.808], [2.964, 9.984, 8.107], [8.094, 5.637, 11.135], [5.327, 9.601, 9.725], [3.907, 10.021, 14.024], [0.076, 7.246, 5.015], [9.421, 9.094, 11.683], [6.92, 10.474, 6.027], [4.495, 1.639, 16.94], [5.449, 0.636, 6.361], [6.545, 5.991, 6.3], [4.182, 4.728, 11.458], [3.738, 6.014, 6.023], [5.057, 3.62, 7.775], [6.726, 3.827, 9.752], [7.717, 6.801, 5.544], [5.443, 2.107, 5.681], [2.614, 6.814, 5.19], [1.752, 9.341, 5.656], [2.175, 7.129, 9.838], [5.653, 4.68, 8.838], [9.348, 0.839, 6.999], [1.266, 7.563, 7.383], [7.4, 8.023, 10.291], [9.539, 5.99, 6.988], [3.376, 6.123, 7.608], [1.972, 8.021, 12.363], [8.179, 4.297, 10.203], [9.103, 8.836, 6.13], [3.139, 0.904, 14.098], [10.46, 1.699, 9.102], [10.342, 3.314, 7.028], [10.05, 1.016, 11.626], [2.562, 5.332, 15.914], [9.23, 7.217, 5.944], [2.774, 2.027, 11.232], [5.297, 1.845, 15.543], [4.624, 5.225, 9.947], [9.034, 4.556, 8.906], [10.35, 2.25, 10.598], [4.172, 0.146, 8.986], [1.85, 6.739, 11.39], [3.286, 4.33, 17.053], [5.243, 4.954, 12.603], [0.279, 6.394, 11.622], [7.479, 7.168, 11.653], [7.96, 9.428, 8.224], [1.352, 2.757, 10.894], [7.674, 0.164, 10.523], [6.523, 4.466, 5.732], [3.907, 4.44, 5.595], [3.986, 0.092, 5.841], [7.003, 9.463, 9.616], [1.427, 7.761, 5.766], [8.323, 10.082, 6.797], [1.865, 6.548, 16.828], [2.806, 5.512, 11.786], [5.176, 6.732, 5.833], [1.083, 5.178, 8.419], [6.45, 5.825, 7.95], [5.37, 0.556, 7.98], [0.345, 2.22, 19.026], [5.861, 7.987, 19.41], [7.556, 4.241, 21.163], [1.166, 4.883, 15.216], [9.321, 8.354, 16.524], [3.691, 5.784, 14.872], [7.556, 8.022, 22.542], [0.561, 6.775, 20.961], [4.056, 4.246, 21.173], [5.807, 5.357, 21.446], [4.054, 8.025, 22.548], [2.082, 7.971, 19.048], [5.806, 0.113, 21.455], [0.556, 4.246, 21.172], [9.306, 1.476, 22.935], [5.876, 2.829, 18.969], [2.305, 1.481, 22.942], [4.056, 2.777, 22.566], [5.806, 1.478, 22.932], [7.325, 6.649, 18.765], [5.382, 6.383, 14.017], [2.078, 1.036, 15.282], [2.306, 9.173, 22.979], [2.306, 3.925, 22.985], [2.335, 1.252, 12.633], [10.374, 2.161, 14.006], [9.302, 3.921, 22.984], [0.559, 9.5, 21.162], [4.048, 1.528, 20.979], [2.426, 2.733, 18.987], [2.305, 6.73, 22.926], [9.915, 8.081, 18.516], [7.555, 1.523, 20.977], [9.841, 6.117, 16.867], [5.035, 6.392, 17.188], [5.674, 5.455, 19.345], [8.773, 10.111, 15.587], [0.648, 6.388, 18.659], [10.327, 7.496, 14.909], [4.044, 6.776, 20.962], [0.128, 8.321, 13.059], [0.558, 8.023, 22.547], [5.808, 9.169, 22.974], [2.306, 0.119, 21.46], [7.556, 9.496, 21.156], [4.496, 8.812, 17.591], [6.112, 7.388, 12.422], [4.054, 9.5, 21.162], [4.073, 1.447, 18.854], [0.556, 2.776, 22.567], [5.377, 4.291, 17.63], [9.307, 6.726, 22.914], [0.83, 9.531, 18.728], [9.306, 5.357, 21.446], [2.306, 5.363, 21.451], [3.998, 7.149, 18.852], [5.499, 8.189, 15.095], [5.809, 3.923, 22.985], [7.32, 4.914, 17.351], [2.358, 0.255, 19.295], [5.804, 6.729, 22.913], [0.558, 1.528, 20.98], [7.556, 2.774, 22.563], [2.524, 5.49, 19.304], [5.57, 0.147, 19.323], [9.305, 9.166, 22.972], [0.644, 4.277, 18.266], [0.14, 0.797, 15.558], [9.308, 0.113, 21.455], [9.88, 0.352, 19.28], [7.554, 6.769, 20.958], [9.28, 4.161, 17.395], [8.737, 3.629, 15.542], [0.516, 9.65, 16.792], [7.509, 7.884, 17.212], [8.612, 7.066, 12.903], [9.728, 3.553, 14.271], [9.394, 4.796, 13.406], [7.92, 0.311, 13.162], [0.46, 6.214, 15.723], [8.384, 5.824, 13.914], [2.3, 4.158, 18.382], [9.552, 5.711, 12.184], [5.163, 9.65, 14.735], [9.16, 5.647, 19.298], [7.382, 2.537, 19.601], [7.093, 5.577, 14.698], [0.467, 1.083, 13.009], [7.308, 4.269, 15.566], [6.166, 0.466, 15.197], [5.251, 7.862, 16.584], [5.514, 9.282, 18.659], [6.073, 3.273, 15.835], [8.803, 2.918, 18.999], [10.438, 2.096, 17.077], [7.654, 0.14, 14.642]]}, "structure_after_r2SCAN": {"cell_angstrom": [10.5, 10.5, 28.0], "elements": "O O Si Si Si Si O Si O O O Si O O O O O O O O Si Si Si Si O O O O O O O Si O O O O O O Si O Si O O O Si Si Si Si O O Si Si Si O O O Si O O O O O O Si Si Si O O O O O O Hf O O O Hf O Hf O O Hf Hf O Hf O O O O Hf O Hf Hf O O O O O O O O O O O O O O O O Hf O O Hf Hf O Hf O O O O Hf Hf Hf O Hf Hf Hf Hf O O O O O O Hf O O O O Hf Hf O O Hf O O O O Be O O Be Be Be Be Be O Be O Be Be O Be Be O O O Be", "tags": "010000111110011101010010010000100010011011011011111011111011000100110000112111222221222122211122112221212111111212222112121212211211222112112121111111111111111111111111", "positions_angstrom": [[1.488, 1.186, 6.814], [3.469, 1.116, 10.043], [5.208, 3.607, 6.158], [2.001, 6.512, 8.379], [0.108, 1.765, 7.509], [2.524, 10.424, 6.588], [9.15, 3.132, 10.959], [8.529, 10.288, 11.857], [3.867, 3.215, 11.428], [4.598, 1.893, 14.472], [0.412, 9.996, 13.686], [10.142, 4.735, 7.808], [2.964, 9.984, 8.107], [8.388, 5.659, 11.182], [5.278, 9.513, 9.66], [4.267, 9.821, 14.156], [0.076, 7.246, 5.015], [9.106, 8.728, 11.839], [6.92, 10.474, 6.027], [4.805, 1.432, 17.087], [5.449, 0.636, 6.361], [6.545, 5.991, 6.3], [4.28, 4.77, 11.463], [3.738, 6.014, 6.023], [5.057, 3.62, 7.775], [6.756, 3.931, 9.819], [7.717, 6.801, 5.544], [5.443, 2.107, 5.681], [2.614, 6.814, 5.19], [1.752, 9.341, 5.656], [2.209, 7.13, 9.831], [5.653, 4.68, 8.838], [9.348, 0.839, 6.999], [1.266, 7.563, 7.383], [7.344, 7.865, 10.229], [9.539, 5.99, 6.988], [3.376, 6.123, 7.608], [2.039, 8.093, 12.327], [8.251, 4.312, 10.252], [9.103, 8.836, 6.13], [3.502, 0.712, 14.118], [10.529, 1.662, 9.116], [10.342, 3.314, 7.028], [9.915, 0.768, 11.591], [2.986, 5.135, 16.028], [9.23, 7.217, 5.944], [2.903, 1.958, 11.326], [5.613, 1.654, 15.705], [4.599, 5.219, 9.916], [9.05, 4.518, 8.91], [10.348, 2.086, 10.645], [4.172, 0.146, 8.986], [1.979, 6.778, 11.399], [3.688, 4.115, 17.165], [5.425, 5.016, 12.519], [0.446, 6.341, 11.711], [7.872, 7.331, 11.721], [7.96, 9.428, 8.224], [1.339, 2.452, 11.135], [7.548, -0.033, 10.61], [6.523, 4.466, 5.732], [3.907, 4.44, 5.595], [3.986, 0.092, 5.841], [6.944, 9.305, 9.588], [1.427, 7.761, 5.766], [8.323, 10.082, 6.797], [2.268, 6.343, 16.953], [2.978, 5.629, 11.869], [5.176, 6.732, 5.833], [1.083, 5.178, 8.419], [6.45, 5.825, 7.95], [5.37, 0.556, 7.98], [0.768, 2.026, 19.161], [6.316, 7.795, 19.553], [8.008, 4.03, 21.308], [1.594, 4.71, 15.307], [9.739, 8.144, 16.663], [4.124, 5.623, 15.008], [8.009, 7.811, 22.687], [1.014, 6.564, 21.105], [4.509, 4.036, 21.317], [6.259, 5.147, 21.591], [4.507, 7.814, 22.692], [2.502, 7.764, 19.19], [6.259, -0.097, 21.599], [1.009, 4.035, 21.317], [9.758, 1.265, 23.08], [6.317, 2.617, 19.107], [2.758, 1.27, 23.087], [4.508, 2.566, 22.711], [6.259, 1.267, 23.077], [7.768, 6.456, 18.918], [5.739, 6.288, 14.04], [2.331, 0.804, 15.22], [2.759, 8.962, 23.124], [2.758, 3.715, 23.13], [2.864, 1.046, 12.64], [10.443, 1.94, 14.084], [9.755, 3.71, 23.129], [1.011, 9.289, 21.307], [4.501, 1.317, 21.124], [2.857, 2.534, 19.138], [2.757, 6.52, 23.07], [10.366, 7.872, 18.647], [8.007, 1.312, 21.122], [10.26, 5.924, 16.975], [5.363, 6.19, 17.368], [6.133, 5.253, 19.498], [9.088, 9.878, 15.707], [1.09, 6.178, 18.788], [10.797, 7.335, 15.027], [4.497, 6.565, 21.106], [0.265, 8.097, 13.198], [1.01, 7.812, 22.692], [6.261, 8.958, 23.119], [2.759, -0.092, 21.605], [8.009, 9.285, 21.301], [4.884, 8.629, 17.768], [6.554, 7.465, 12.632], [4.507, 9.29, 21.307], [4.493, 1.217, 19.009], [1.008, 2.565, 22.712], [5.775, 4.103, 17.801], [9.76, 6.515, 23.059], [1.26, 9.326, 18.845], [9.759, 5.146, 21.591], [2.758, 5.152, 21.596], [4.422, 6.97, 19.036], [5.808, 7.995, 15.268], [6.262, 3.712, 23.13], [7.705, 4.721, 17.466], [2.794, 0.036, 19.439], [6.257, 6.518, 23.058], [1.01, 1.317, 21.124], [8.008, 2.563, 22.708], [2.969, 5.274, 19.436], [6.014, -0.06, 19.465], [9.757, 8.956, 23.117], [1.073, 4.07, 18.384], [0.454, 0.608, 15.638], [9.76, -0.098, 21.6], [10.321, 0.148, 19.422], [8.007, 6.559, 21.103], [9.688, 3.971, 17.506], [9.074, 3.497, 15.667], [0.878, 9.51, 16.915], [7.967, 7.661, 17.361], [8.904, 6.815, 13.113], [9.896, 3.355, 14.328], [9.613, 4.534, 13.397], [8.037, 0.132, 13.312], [0.902, 6.027, 15.85], [8.641, 5.554, 13.999], [2.727, 3.944, 18.5], [9.734, 5.576, 12.252], [5.49, 9.459, 14.902], [9.6, 5.439, 19.424], [7.818, 2.311, 19.73], [7.347, 5.325, 14.776], [0.116, 0.851, 13.07], [7.63, 4.106, 15.753], [6.473, 0.26, 15.401], [5.498, 7.638, 16.722], [5.961, 9.079, 18.794], [6.424, 3.058, 16.009], [9.239, 2.726, 19.14], [10.837, 1.896, 17.187], [7.925, -0.082, 14.826]]}, "run_times": ["melt and quench of 2 cells with the learned potential PET-MAD, 64 runs (168 atoms): 2,757 to 4,748 s each on 4 vCPUs (AMD EPYC, Intel Xeon).", "r²SCAN relaxation, 128 runs (168 atoms): 110 to 756 s each on 16 vCPUs (AMD EPYC, Intel Xeon).", "HSE06 single point, 4 runs (168 atoms): 396 to 638 s each on 16 vCPUs (AMD EPYC, Intel Xeon)."]}